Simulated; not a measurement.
{"material": "amorphous As₃₅Sb₆Te₅₉", "family": "selector and phase-change alloys", "design": {"base": "Te", "second": "Sb", "second_percent": 6, "third": "As", "third_percent": 35, "fourth": null, "fourth_percent": 0}, "nominal_atomic_percent": {"As": 35.0, "Sb": 6.0, "Te": 59.0}, "method": "One cell of this glass, which learned potentials quenched from the melt and DFT then relaxed. One cell's values scatter about the glass's. The melts were cooled under a load, which was chosen to bring six trial glasses near their measured densities. So fast a quench leaves more disorder than a real glass has, and the composition may really crystallise or unmix. VASP then calculated the cells in r²SCAN+rVV10 at one k-point, without spin. A cell counts as relaxed if no force is over 0.15 eV/Å. A learned potential proposes how the ions follow a strain or a field, and directions in which it slides are pinned. That can leave one cell's modulus a fifth too high. The moduli are Voigt's averages, an upper bound. Neighbours are counted within 0.4 Å of the sum of their covalent radii but not across four-membered rings, and their means are over the atoms. The mean bond length averages each kind of bond's median. The formation energy is from the elements' crystals and molecules, whose runs had their own cutoff and k-meshes, with no correction. The electrons' responses are plain r²SCAN's. The spectrum is of independent electrons on a finer mesh, with the empty bands raised by HSE06's shift. Tauc's line is fitted where α is 100,000 to 400,000 per cm. The index is at 1550 nm, from that spectrum alone. The index leaves out the defects' absorption, below the Tauc gap or under 0.25 eV in r²SCAN. A nearly gapless cell's index can be a fifth from the others'.", "check_against_measurements": {"summary": "Against measurements on chalcogenide films and glasses, this method's mean error, and its root-mean-square error in a change, were: density 3% low and 4% (32 cases, and 1 with no value); Young's modulus 14% low and 20% (32 cases); index 7% high and 11% (18 cases); dielectric constant κ 4% high and 24% (8 cases, and 2 with no value); Tauc gap 22% low and 29% (27 cases). Over amorphous materials of all sorts, they were 1% high and 2% for 50 bond lengths, and 1% high and 13% for 53 coordination numbers. Between like materials the Tauc gap did no better than predicting no change. There were too few cases to judge dielectric constant κ. No formation energy or thermal conductivity was compared.", "properties": {"density": {"bar": "met", "least_change_taken_as_resolved": "10%"}, "Young's modulus": {"bar": "missed, with an error in a change of 20%, against a bar of 13% and 44% for predicting no change", "least_change_taken_as_resolved": "22%"}, "refractive index": {"bar": "missed, with an error in a change of 11%, against a bar of 3.5% and 22% for predicting no change", "least_change_taken_as_resolved": "13%"}, "mean bond length": {"bar": "missed, with an error in a change of 2.7% among films, against a bar of 2% and 22% for predicting no change", "least_change_taken_as_resolved": "4%"}, "mean coordination number": {"bar": "missed, with an error in a change of 13% (15% among films), against a bar of 10% and 69% for predicting no change", "least_change_taken_as_resolved": "17%"}}, "failed": {"Tauc gap, between like materials": "an error in a change of 29%, against a bar of 9% and 24% for predicting no change"}}, "atoms_in_the_cell": {"As": 36, "Sb": 6, "Te": 60}, "density_g_per_cm3": 5.475, "youngs_modulus_gpa": 18.701, "mean_coordination": 2.529, "mean_bond_length_angstrom": 2.703, "formation_energy_ev_per_atom": 0.103, "bulk_modulus_gpa": 16.992, "shear_modulus_gpa": 7.102, "failures": [], "structure_from_the_learned_potential": {"cubic_cell_side_angstrom": 14.826, "positions_angstrom": {"As": [[0.081, 8.98, 11.421], [3.177, 1.74, 5.318], [9.059, 2.428, 12.029], [14.472, 11.222, 12.437], [1.566, 0.307, 2.481], [3.811, 0.112, 3.532], [0.441, 13.93, 4.334], [8.954, 4.584, 3.053], [6.59, 7.421, 11.452], [4.341, 0.089, 10.448], [13.393, 8.263, 4.577], [4.275, 9.168, 5.651], [12.853, 14.264, 3.748], [1.931, 6.314, 4.611], [12.698, 12.131, 2.44], [14.281, 9.558, 9.087], [2.159, 11.143, 1.997], [3.101, 1.887, 9.222], [9.418, 4.677, 0.552], [6.7, 10.598, 9.931], [1.325, 9.862, 0.044], [2.735, 3.025, 12.337], [2.48, 7.764, 0.58], [7.799, 9.044, 1.564], [5.475, 9.83, 1.699], [8.189, 4.868, 8.908], [3.413, 8.046, 3.58], [6.72, 6.89, 9.054], [3.056, 4.414, 3.431], [7.066, 5.077, 12.03], [5.095, 3.369, 8.726], [3.222, 4.617, 14.207], [6.645, 9.942, 5.444], [0.14, 11.631, 3.4], [1.409, 12.391, 11.132], [7.227, 2.026, 2.013]], "Sb": [[13.191, 3.183, 10.245], [11.007, 6.354, 3.443], [11.253, 13.003, 13.65], [13.419, 6.574, 14.389], [10.27, 9.588, 10.332], [8.876, 11.465, 1.923]], "Te": [[1.504, 3.962, 1.251], [8.733, 8.56, 12.467], [11.83, 11.76, 7.517], [8.198, 8.975, 8.317], [0.603, 1.699, 13.361], [5.079, 6.095, 3.007], [0.572, 4.986, 10.007], [10.502, 2.525, 3.601], [10.619, 5.871, 9.169], [0.659, 11.864, 8.702], [0.968, 3.857, 7.376], [10.856, 10.651, 3.927], [5.9, 12.295, 0.75], [12.657, 7.67, 11.859], [10.498, 7.017, 6.541], [6.825, 0.523, 9.613], [3.838, 9.258, 9.306], [4.766, 8.53, 14.375], [4.021, 5.121, 7.1], [8.264, 14.802, 0.589], [1.165, 7.974, 7.815], [4.607, 1.198, 12.834], [12.792, 4.195, 3.119], [12.805, 3.629, 13.297], [0.705, 2.381, 4.575], [10.652, 7.083, 0.591], [13.16, 2.811, 7.355], [6.914, 5.198, 14.712], [13.027, 0.76, 1.48], [0.03, 6.815, 2.895], [13.68, 9.339, 0.757], [3.241, 11.531, 5.29], [8.282, 13.342, 12.544], [4.627, 1.872, 1.717], [10.288, 0.893, 8.044], [10.695, 10.477, 14.631], [3.082, 10.372, 11.707], [12.737, 14.55, 7.568], [10.801, 0.881, 10.812], [13.93, 13.45, 14.721], [6.792, 13.942, 7.216], [5.165, 11.78, 8.173], [2.842, 0.066, 7.326], [5.97, 3.122, 5.681], [14.725, 0.833, 10.837], [13.535, 6.781, 6.723], [1.784, 6.572, 13.103], [7.85, 8.085, 3.987], [8.923, 12.153, 9.972], [10.25, 1.593, 14.255], [10.34, 4.754, 12.173], [9.558, 12.209, 5.964], [6.665, 12.175, 4.06], [7.571, 1.022, 4.393], [4.602, 4.945, 10.934], [5.722, 12.032, 12.729], [12.362, 12.112, 11.18], [0.606, 9.877, 5.417], [2.315, 13.327, 0.572], [8.187, 4.909, 6.261]]}}, "structure_relaxed_by_dft": {"cubic_cell_side_angstrom": 14.98, "positions_angstrom": {"As": [[14.95, 9.005, 11.535], [3.372, 1.697, 5.647], [9.168, 2.591, 12.008], [14.63, 11.286, 12.54], [1.748, 0.217, 2.672], [3.914, 0.01, 3.888], [0.558, 13.842, 4.399], [8.447, 3.456, 2.664], [6.576, 7.295, 11.502], [4.268, 0.034, 10.799], [13.589, 8.022, 3.919], [4.407, 8.993, 5.813], [13.128, 14.31, 3.748], [2.19, 6.415, 4.559], [12.958, 12.186, 2.396], [14.33, 9.547, 9.166], [2.254, 11.235, 2.024], [2.922, 1.764, 9.487], [9.213, 4.183, 0.381], [6.593, 10.777, 10.205], [1.383, 10.012, 0.032], [2.517, 3.151, 12.543], [2.691, 7.969, 0.623], [7.906, 9.707, 1.724], [5.549, 10.411, 1.823], [8.753, 4.839, 8.907], [3.745, 8.128, 3.556], [6.939, 6.598, 9.118], [3.476, 4.478, 3.613], [7.152, 4.927, 12.029], [4.957, 3.111, 8.825], [3.365, 4.668, 14.338], [6.652, 10.146, 5.807], [0.212, 11.609, 3.408], [1.496, 12.327, 11.235], [7.677, 1.089, 2.477]], "Sb": [[13.243, 3.507, 10.356], [11.391, 6.462, 3.356], [11.573, 13.617, 13.509], [13.511, 6.805, 14.656], [10.152, 9.421, 10.244], [8.867, 12.238, 1.892]], "Te": [[2.013, 3.708, 1.417], [8.626, 8.648, 12.478], [11.967, 12.175, 7.642], [8.161, 8.728, 8.29], [0.291, 2.166, 13.699], [5.437, 6.19, 3.036], [0.508, 5.234, 10.266], [10.721, 2.589, 3.718], [10.939, 6.228, 9.451], [0.591, 11.838, 8.853], [1.053, 3.982, 7.568], [11.256, 10.665, 3.809], [6.237, 12.857, 0.91], [12.646, 7.954, 12.181], [11.067, 7.727, 6.981], [6.692, 0.678, 9.948], [3.549, 8.995, 9.251], [4.926, 9.044, 14.644], [3.823, 5.005, 7.319], [7.423, 0.549, 14.339], [1.165, 7.963, 7.984], [4.073, 1.097, 13.201], [12.856, 4.146, 2.741], [12.668, 3.832, 13.511], [1.055, 2.62, 4.805], [10.918, 7.434, 0.764], [13.179, 3.117, 7.442], [6.724, 4.485, 14.629], [13.377, 0.645, 1.486], [0.36, 6.466, 2.688], [13.879, 9.499, 0.74], [3.069, 11.231, 5.578], [8.044, 13.836, 12.017], [5.11, 1.725, 2.253], [10.066, 0.941, 8.08], [10.27, 11.364, 14.55], [3.141, 10.237, 11.734], [12.634, 0.119, 7.513], [10.896, 1.042, 10.758], [14.149, 13.599, 14.688], [6.531, 13.86, 7.122], [4.995, 11.85, 8.39], [2.519, 0.055, 7.512], [6.814, 3.298, 5.882], [14.647, 1.079, 11.234], [13.618, 6.685, 6.276], [1.921, 6.691, 13.414], [8.067, 8.657, 4.091], [8.848, 12.003, 9.586], [10.037, 1.788, 14.415], [10.265, 5.018, 12.337], [9.982, 12.153, 5.758], [6.279, 12.447, 4.614], [8.109, 0.933, 5.14], [4.679, 4.621, 11.013], [5.82, 12.161, 12.403], [12.549, 12.241, 11.261], [0.623, 9.851, 5.568], [2.456, 13.493, 0.745], [8.856, 5.149, 6.314]]}}, "run_times": ["melt and quench on a learned NEP in LAMMPS, and an anneal on PET-MAD-S 1.6, 6 runs (98 to 102 atoms): 1,138 to 1,209 s each on 4 vCPUs (AMD EPYC).", "r²SCAN+rVV10 relaxation in VASP, 6 runs (98 to 102 atoms): 1,465 to 2,912 s each on 16 vCPUs (AMD EPYC, Intel Xeon).", "r²SCAN response to a field in VASP, with no result, 3 runs: 80 to 17,025 s each on 16 vCPUs (AMD EPYC, Intel Xeon).", "r²SCAN+rVV10 elastic constants in VASP, 6 runs (98 to 102 atoms): 906 to 1,955 s each on 16 vCPUs (AMD EPYC, Intel Xeon).", "HSE06 levels in VASP, 4 runs (98 to 102 atoms): 209 to 349 s each on 16 vCPUs (AMD EPYC, Intel Xeon).", "r²SCAN optical spectrum in VASP, 4 runs (98 to 102 atoms): 495 to 674 s each on 16 vCPUs (AMD EPYC, Intel Xeon).", "r²SCAN response to a field in VASP (98 atoms): 4,490 s on 16 vCPUs (AMD EPYC)."]}